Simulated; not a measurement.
{"formula": "LiCeSn2Br8", "space_group": "P2/m", "property": "Mössbauer parameters", "of": {"nucleus": "119Sn"}, "method": {"name": "r²SCAN", "program": "dft", "known_error": "In our tests its isomer shifts missed 27 measured ones by 0.12 mm/s on average, and its splittings were typically a quarter off, and too large for tin(II)."}, "notes": ["The parameters are for atoms at rest. Velocities are for the γ ray of 23.87 keV. They are calculated without the U, on the structure and in the magnetic order that r²SCAN+U gave. The splitting has the sign of eQVzz, for the excited level's tabulated quadrupole moment Q of −132 mb (Stone, IAEA, INDC(NDS)-0833, 2021).", "The hyperfine field rests on the calculated magnetic order, leaves out its orbital and dipolar parts, and isn't given as a value. At Sb in Pd₂MnSb it was 15% too large (Phys. Rev. C 13, OSTI 7362589).", "The isomer shift is against CaSnO₃ or SnO₂, from the density at the nucleus by a straight line that is fitted to the measured shifts of 27 sites. How well it ranks similar crystals hasn't been tested.", "Spin–orbit coupling is left out, which can move the gradients at and beside Ce and Sn. In our tests it moved some heavy elements' by next to nothing, and Bi's in Bi₂Se₃ by over half.", "The gradients are those of the magnetic state, whose order, uneven filling of the orbitals or slight distortion can give a site a gradient or an asymmetry that the structure's symmetry forbids.", "Where the asymmetry is near 1, the signs and Vzz's axis say little.", "The remaining notes are on the crystal's structure and ground state.", "In our tests on UO₂, CeO₂ and CeF₃, the gap in r²SCAN+U was about 1 to 3 eV too narrow (against the measured gaps in Chen and Kaltsoyannis, J. Phys. Chem. C 126, 11426, 2022; Lukens et al., Chemical Science, 2023; and Itoh et al., Journal of Luminescence, 2009).", "r²SCAN+U can choose the wrong magnetic order, or give one to a crystal that really has none."], "caution": "The crystal's structure or ground state is in some doubt; see the notes after the results.", "structure": {"cell": {"a": 6.733, "b": 8.53, "c": 7.152, "beta": 92.26}, "sites": [["Li", "1a", 0, 0, 0], ["Ce", "1b", 0, 0.5, 0], ["Sn", "2l", 0.5, 0.2374, 0.5], ["Br", "2m", 0.2624, 0, 0.6574], ["Br", "2n", 0.2381, 0.5, 0.6699], ["Br", "4o", 0.234, 0.2346, 0.1519]], "relaxed_in": "r²SCAN+U (U = 1 eV on Ce)", "starting_structure": "a calculated one from the Alexandria database"}, "values": {"sites": {"Sn": {"isomer_shift_mm_per_s": 4.18, "quadrupole_splitting_mm_per_s": -0.39, "Vzz_1e21_V_per_m2": 4.22, "asymmetry": 0.9, "Vzz_axis": "towards a neighbouring Br", "contact_hyperfine_field_T": null}}}, "ground_state": {"method": "r²SCAN+U", "program": "dft", "energy_above_hull_meV_per_atom": 46, "magnetic_order": "ferromagnetic", "kind_of_order_is_decided_in_this_method": false}, "notes_on_the_results": {"notes": ["At Sn the calculation gives a contact hyperfine field of −2.5 T, counted as positive along the crystal's net spin moment.", "By Löwdin's projections, Sn's valence shell holds 1.95 s and 1.41 p electrons, of which the p orbital along the axis of Vzz holds 0.45 electrons, and the two across it 0.48 each on average. These counts move charge from anions to cations, so they compare only between sites with like neighbours, and to about 0.03 electron. In our tests an imbalance of under 0.2 electron followed the gradient poorly. In a few test crystals an s electron was worth about +3.6 mm/s of shift, and a p electron −0.4.", "The remaining notes are on the crystal's structure and ground state.", "The magnetic order is undecided, since the lowest states are too close to rank with confidence.", "The electrons with a U may settle in several states, and this is the lowest that a search found in this cell."]}, "run_times": {"this_property": ["r²SCAN single point (12 atoms, 24 k-points, spin-polarised): 53 s on 4 vCPUs (Intel Xeon).", "r²SCAN single point, 2 runs (12 atoms, 96 k-points, spin-polarised): 55 to 57 s each on 16 vCPUs (Intel Xeon).", "r²SCAN single point with electric field gradients (12 atoms, 96 k-points, spin-polarised): 38 s on 16 vCPUs (Intel Xeon).", "Together these used 44 vCPU-minutes."]}}